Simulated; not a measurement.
{"formula": "La2ZnNiO6", "space_group": "R-3", "property": "large polarons", "method": {"name": "r²SCAN+U (U = 2.4 eV on Ni), by Fröhlich's model and Feynman's solution of it, from the band masses, the Born charges and the vibrations at Γ", "program": "dft", "known_error": "In our tests on six simple semiconductors and halides, the electrons' coupling lay within 20% of the value that follows from measurements in five (listed by Devreese, arXiv:cond-mat/0004497) and was half of it in CuCl (whose measured phonon we took from memory), and holes, edges of d or f bands and compounds of Pb, Bi or Po weren't tested."}, "notes": ["Masses are in electron masses, at the polar phonons' energy from each band edge, and α is the Fröhlich coupling. The model leaves out short-range forces, which can trap a carrier whatever its α.", "Here k is in the reciprocal vectors of the cell that is given.", "The remaining notes are on the crystal's structure and ground state.", "In a compound of low-spin Fe, Co or Ni without moments, the gap in r²SCAN+U can be too wide as well as too narrow."], "caution": "Some of these results are doubtful; see the notes after them.", "structure": {"cell": {"a": 5.503, "c": 13.16}, "sites": [["La", "6c", 0, 0, 0.2508], ["Zn", "3a", 0, 0, 0], ["Ni", "3b", 0, 0, 0.5], ["O", "18f", 0.0155, 0.4517, 0.2478]], "relaxed_in": "r²SCAN+U (U = 2.4 eV on Ni)", "starting_structure": "a calculated one from the Materials Project"}, "values": {"electron_frohlich_coupling": 1.62, "electron_polaron_binding_meV": 80, "electron_polaron_mass_m_e": 1.6, "hole_frohlich_coupling": null, "hole_polaron_binding_meV": null, "hole_polaron_mass_m_e": null, "mean_longitudinal_polar_phonon_meV": 48}, "ground_state": {"method": "r²SCAN+U", "program": "dft", "energy_above_hull_meV_per_atom": 2, "magnetic_order": "none"}, "notes_on_the_results": {"notes": ["ε∞ is 8.06 and ε₀ is 26.1, and 1/ε∞ − 1/ε₀, as a mean over directions, is 0.0856. The longitudinal polar modes that screen most lie between 23 and 81 meV. One mean stands for them only roughly.", "Electrons, at the zone-boundary point k = (0, 0.5, 1): the conductivity mass is 1.2, and α uses ⟨√m⟩² = 1.2. Summed over the polar modes, α is 1.62, and with a mean phonon of 48 meV the length √(ħ/2mω) is 8.1 Å. The polaron is bound by 79.8 meV, and its mass is 1.6.", "Holes, at a point near k = (0.24, 0.18, 0.06): the conductivity mass is 0.80, and α uses ⟨√m⟩² = 1.5. Summed over the polar modes, α is 1.79, and with a mean phonon of 48 meV the length √(ħ/2mω) is 7.3 Å. The polaron is bound by 88.4 meV, and its mass is 1.1. By direction and band, the masses run from about 0.60 to 14 or more, so one mass stands for them only roughly. None of these numbers for the holes counts as a value, since in some directions their band turns back short of the energy at which its mass is fitted, which can make the conductivity mass several times too light, and since in r²SCAN+U another valley at the zone-boundary point k = (0.5, 0, 0.5), or a flat stretch of the band, lies within 0.05 eV of their edge, and the model leaves that out.", "With so narrow a calculated gap, ε∞ and a light band's mass can be far off, and the polarons' values with them."]}, "run_times": {"this_property": ["r²SCAN+U DFPT Γ-point phonons, permittivity and Born charges with their ground state (10 atoms, 5×5×5 k-mesh, 6×6×6 k-mesh for the field's response in a reduced basis, 10×10×10 k-mesh for the sum of the electric susceptibility): 6.9 min on 4 vCPUs (AMD EPYC 9R45).", "r²SCAN+U single point with band energies, 2 runs (10 atoms, 7×7×7 k-mesh): 5 s (bands at 189 k-points) and 8 s (bands at 393 k-points) on 16 vCPUs (AMD EPYC).", "r²SCAN+U single point with band energies, 3 runs (10 atoms, 7×7×7 k-mesh): from 9 s to 16 s (both of those: bands at 7 k-points) on 4 vCPUs (Intel Xeon), summing to 36 s.", "Together these used 34 vCPU-minutes."]}}